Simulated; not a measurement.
{"material": "P-62m Pd₂Si(11-21) on Fm-3m ScS(100)", "family": "joints between two conductors", "design": {"substrate": "ScS", "film": "Pd2Si", "fit": 1}, "method": "One abrupt interface between two stoichiometric slabs in vacuum, at 0 K, with the film strained to the substrate. Indices are on the axes of each space group's standard setting. Each crystal was relaxed beforehand in r²SCAN+rVV10 in VASP. The learned potential PET-MAD ranked its faces and endings, and with D3 chose the arrangement, and but for magnetic metals and some other magnets set the film's thinning and inner displacements and each slab's far face, which DFT holds as they are. r²SCAN+rVV10 in our DFT code (PAW, 480 eV, dipole correction) relaxed up to 6 Å on each side of the interface, and the same atoms of each slab alone, for up to three pairs of endings. The values are those of the pair with the highest work of separation less the cost of its two cuts, which is the potential's less what the bare slabs gain in DFT.", "check_against_measurements": {"summary": "The works were compared with published values for 30 pairs. The 6 pairs of solid elements, whose values rest on estimated surface energies, were 0.27 J/m² off (root mean square), but the 24 of a metal on a carbide, nitride or boride, mostly measured as liquid drops and then raised by 28% (the median by which the solid metals' calculated surface energies exceed their liquids' measured surface tensions), were 1.3 J/m² too high on average, and their differences hardly beat predicting none (1.15 against 1.26 J/m²). The work functions of 41 faces, nearly all of elements, were 0.31 eV off, and 0.11 eV too low on average. Works between other compounds, and the distance, are unchecked. About a fifth of the library was added after this comparison: most of its magnets, ordered alloys and semimetals, every crystal of over 24 atoms, and those with Pr, Nd or a noble gas.", "properties": {"work of separation": {"bar": "missed, with an error in a change of 1.18 J/m², against a bar of 0.45 and 1.44 for predicting no change", "least_change_taken_as_resolved": "1.45 J/m²"}, "contact potential": {"bar": "missed, with an error in a change of 0.41 eV, against a bar of 0.30 and 0.82 for predicting no change", "least_change_taken_as_resolved": "0.45 eV"}}}, "warnings": ["Nothing tests how far the two crystals would react in time, or whether this interface could be grown. Other faces, endings or oxygen contents can give very different values."], "substrate": {"formula": "ScS", "space_group": "Fm-3m", "lattice_lengths_A": [5.205, 5.205, 5.205], "face": "(100)", "cells_in_the_ending": 1, "outer_planes_before_relaxing": "ScS, ScS at 2.6 Å", "on_the_relaxed_bare_face": "each element's outermost atom lies at a depth of 0.0 Å for S and 0.3 Å for Sc", "bare_work_function_eV": 2.78}, "film": {"formula": "Pd2Si", "space_group": "P-62m", "lattice_lengths_A": [6.466, 6.466, 3.492], "face": "(11-21)", "cells_in_the_ending": 1, "outer_planes_before_relaxing": "Pd₂Si₂, Pd₃ at 0.6 Å, PdSi at 1.2 Å, Pd₂Si₂ at 2.5 Å", "on_the_relaxed_bare_face": "each element's outermost atom lies at a depth of 0.0 Å for Pd and 0.0 Å for Si", "note": "The lattice lengths are the unstrained crystal's, and the bare levels the strained film's.", "bare_work_function_eV": 5.07}, "fit": "3 cells of Pd₂Si(11-21) on 12 of ScS(100), with [2-1-1-3] along [011], in 162.5 Å² and 255 atoms; the film is strained by +1.6% and +0.1% in the plane and −0.6% along its normal", "values": {"work_of_separation_J_per_m2": 1.62, "shortest_distance_across_A": 2.61, "contact_potential_eV": 2.29}, "standard_errors": {}, "definitions": {"work_of_separation_J_per_m2": "The energy to part the interface into two relaxed slabs, with the film still strained.", "shortest_distance_across_A": "The shortest distance between an atom of the substrate and one of the film.", "contact_potential_eV": "The film's work function less the substrate's, on the bare faces that join."}, "search": ["the learned potential PET-MAD, with D3's dispersion, relaxed 32 placings, and has a work of separation of 1.78 J/m² for this one", "ScS ends, before relaxing and in one cell of its face, in ScS, ScS at 2.6 Å", "Pd₂Si ends, before relaxing and in one cell of its face, in Pd₂Si₂, Pd₃ at 0.6 Å, PdSi at 1.2 Å, Pd₂Si₂ at 2.5 Å"], "other_endings": [], "bonding": "shortest distance across 2.61 Å (Pd–Sc, the film's atom first); contacts within 1.17 times their covalent radii and 0.7 Å of both atoms' shortest: Pd–Sc 12.3 per nm² at 2.61–3.51 Å, Si–Sc 4.9 per nm² at 2.68–3.18 Å, Pd–S 1.2 per nm² at 2.82–2.85 Å", "structure": {"cell_A": [[-7.361, 0.0, 0.0], [-3.68, -22.083, 0.0], [0.0, 0.0, 38.4]], "symbols": "Sc S Sc S Sc S Sc S Sc S Sc S Sc S Sc S Sc S Sc S Sc S Sc S Sc S Sc S Sc S Sc S Sc S Sc S Sc S Sc S Sc S Sc S Sc S Sc S Sc S Sc S Sc S Sc S Sc S Sc S Sc S Sc S Sc S Sc S Sc S Sc S Sc S Sc S Sc S Sc S Sc S Sc S Sc S Sc S Sc S Sc S Sc S Sc S Sc S Sc S Sc S Sc S Sc S Sc S Sc S Sc S Sc S Sc S Sc S Sc S Si Pd Pd Pd Pd Pd Pd Si Si Si Pd Pd Pd Pd Pd Pd Si Si Si Pd Pd Pd Pd Pd Pd Si Si Si Pd Pd Pd Pd Pd Pd Si Si Si Pd Pd Pd Pd Pd Pd Si Si Si Pd Pd Pd Pd Pd Pd Si Si Si Pd Pd Pd Pd Pd Pd Si Si Si Pd Pd Pd Pd Pd Pd Si Si Si Pd Pd Pd Pd Pd Pd Si Si Si Pd Pd Pd Pd Pd Pd Si Si Si Pd Pd Pd Pd Pd Pd Si Si Si Pd Pd Pd Pd Pd Pd Si Si Si Pd Pd Pd Pd Pd Pd Si Si Si Pd Pd Pd Pd Pd Pd Si Si Si Pd Pd Pd Pd Pd Pd Si Si", "substrate_atoms": 120, "positions_from_the_learned_potential_A": [[-7.36, -18.41, 7.8], [-5.52, -16.57, 7.49], [-5.52, -16.57, 10.18], [-7.36, -18.41, 10.26], [-7.36, -18.4, 12.8], [-5.52, -16.56, 12.8], [-5.49, -16.55, 15.34], [-7.36, -18.39, 15.46], [-7.37, -18.37, 18.24], [-5.46, -16.56, 17.88], [-7.36, -14.73, 7.8], [-5.52, -12.89, 7.49], [-5.52, -12.89, 10.18], [-7.36, -14.73, 10.26], [-7.36, -14.72, 12.8], [-5.52, -12.88, 12.8], [-5.52, -12.88, 15.38], [-7.36, -14.72, 15.47], [-7.34, -14.74, 18.2], [-5.51, -12.89, 18.02], [-7.36, -11.05, 7.8], [-5.52, -9.21, 7.49], [-5.52, -9.21, 10.18], [-7.36, -11.05, 10.26], [-7.36, -11.04, 12.8], [-5.52, -9.2, 12.8], [-5.51, -9.19, 15.34], [-7.36, -11.04, 15.48], [-7.35, -11.01, 18.53], [-5.52, -9.17, 17.89], [-7.36, -7.37, 7.8], [-5.52, -5.53, 7.49], [-5.52, -5.52, 10.18], [-7.36, -7.37, 10.26], [-7.36, -7.36, 12.8], [-5.52, -5.52, 12.8], [-5.53, -5.52, 15.37], [-7.37, -7.36, 15.46], [-7.47, -7.3, 18.3], [-5.55, -5.53, 17.93], [-7.36, -3.69, 7.8], [-5.52, -1.85, 7.49], [-5.52, -1.84, 10.18], [-7.36, -3.69, 10.26], [-7.36, -3.68, 12.8], [-5.52, -1.84, 12.8], [-5.53, -1.83, 15.34], [-7.36, -3.68, 15.43], [-7.38, -3.71, 18.73], [-5.57, -1.85, 17.87], [-3.68, -18.41, 7.8], [-9.2, -16.57, 7.49], [-9.2, -16.57, 10.18], [-3.68, -18.41, 10.26], [-3.68, -18.4, 12.8], [-9.2, -16.56, 12.8], [-9.22, -16.56, 15.35], [-3.68, -18.42, 15.45], [-3.64, -18.44, 18.62], [-9.24, -16.58, 17.89], [-3.68, -14.73, 7.8], [-9.2, -12.89, 7.49], [-9.2, -12.89, 10.18], [-3.68, -14.73, 10.26], [-3.68, -14.72, 12.8], [-9.2, -12.88, 12.8], [-9.19, -12.88, 15.36], [-3.68, -14.7, 15.46], [-3.64, -14.74, 18.59], [-9.18, -12.87, 17.97], [-3.68, -11.05, 7.8], [-1.84, -9.21, 7.49], [-1.84, -9.21, 10.18], [-3.68, -11.05, 10.26], [-3.68, -11.04, 12.8], [-1.84, -9.2, 12.8], [-1.84, -9.21, 15.35], [-3.68, -11.05, 15.48], [-3.66, -11.02, 18.28], [-1.85, -9.21, 17.92], [-3.68, -7.37, 7.8], [-1.84, -5.53, 7.49], [-1.84, -5.52, 10.18], [-3.68, -7.37, 10.26], [-3.68, -7.36, 12.8], [-1.84, -5.52, 12.8], [-1.85, -5.51, 15.35], [-3.68, -7.36, 15.44], [-3.68, -7.34, 18.68], [-1.88, -5.47, 17.89], [-3.68, -3.69, 7.8], [-1.84, -1.85, 7.49], [-1.84, -1.84, 10.18], [-3.68, -3.69, 10.26], [-3.68, -3.68, 12.8], [-1.84, -1.84, 12.8], [-1.83, -1.84, 15.35], [-3.69, -3.67, 15.45], [-3.72, -3.63, 18.26], [-1.79, -1.85, 17.91], [-3.68, -0.01, 7.8], [-5.52, -20.25, 7.49], [-5.52, -20.25, 10.18], [-3.68, -0.0, 10.26], [-3.68, 0.0, 12.8], [-5.52, -20.24, 12.8], [-5.53, -20.24, 15.38], [-3.67, -0.0, 15.44], [-3.64, -0.13, 18.75], [-5.54, -20.25, 17.99], [-7.36, -0.01, 7.8], [-9.2, -20.25, 7.49], [-9.2, -20.25, 10.18], [-0.0, -0.0, 10.26], [0.0, 0.0, 12.8], [-9.2, -20.24, 12.8], [-9.18, -20.24, 15.36], [-3.68, -22.06, 15.45], [-10.98, -22.04, 18.22], [-9.14, -20.25, 17.92], [-5.28, -6.24, 30.9], [-3.78, -8.04, 30.91], [-2.03, -10.15, 30.41], [-7.6, -5.75, 30.47], [-6.6, -11.21, 30.46], [-4.3, -12.87, 29.92], [-6.4, -8.33, 29.92], [-4.52, -10.14, 29.98], [-1.61, -7.67, 29.98], [-8.31, -11.47, 28.74], [-5.52, -5.99, 28.52], [-3.75, -8.19, 28.15], [-3.3, -11.02, 28.08], [-8.37, -9.05, 28.07], [-6.06, -10.69, 27.73], [-8.26, -6.25, 27.75], [-6.29, -8.02, 27.46], [-3.41, -5.57, 27.46], [-2.61, -9.51, 26.31], [-8.39, -11.41, 26.27], [-5.38, -6.2, 25.81], [-4.95, -9.05, 25.76], [-2.68, -7.11, 25.76], [-7.76, -8.79, 25.29], [-3.76, -11.64, 25.31], [-7.92, -6.08, 25.21], [-6.29, -11.0, 25.19], [-4.32, -7.49, 23.98], [-2.81, -9.4, 23.77], [-8.51, -11.65, 23.45], [-6.61, -6.93, 23.41], [-5.72, -12.42, 23.32], [-2.03, -6.71, 23.11], [-5.62, -9.56, 23.16], [-3.51, -11.46, 22.64], [-8.03, -8.98, 22.78], [-5.71, -5.66, 21.4], [-4.15, -7.54, 21.47], [-2.7, -9.9, 20.87], [-9.47, -12.69, 20.84], [-7.28, -10.65, 21.14], [-4.85, -12.08, 20.64], [-6.81, -7.86, 20.81], [-5.1, -9.67, 20.76], [-1.83, -7.38, 20.77], [-6.51, -13.6, 30.9], [-5.01, -15.4, 30.91], [-3.26, -17.51, 30.41], [-8.83, -13.11, 30.47], [-7.83, -18.57, 30.46], [-5.53, -20.23, 29.92], [-7.63, -15.69, 29.92], [-5.74, -17.5, 29.98], [-2.83, -15.03, 29.98], [-9.53, -18.83, 28.74], [-6.75, -13.36, 28.52], [-4.98, -15.55, 28.15], [-4.53, -18.38, 28.08], [-9.6, -16.41, 28.07], [-7.29, -18.05, 27.73], [-9.48, -13.61, 27.75], [-7.51, -15.39, 27.46], [-4.64, -12.93, 27.46], [-3.84, -16.87, 26.31], [-9.62, -18.77, 26.27], [-6.61, -13.56, 25.81], [-6.17, -16.41, 25.76], [-3.91, -14.47, 25.76], [-8.96, -16.14, 25.34], [-4.96, -18.99, 25.33], [-9.13, -13.46, 25.22], [-7.5, -18.38, 25.19], [-5.55, -14.82, 23.95], [-3.96, -16.7, 23.83], [-9.56, -18.92, 23.45], [-7.88, -14.41, 23.39], [-6.85, -19.81, 23.34], [-3.3, -13.84, 23.2], [-6.71, -16.97, 23.11], [-4.65, -18.88, 22.79], [-9.11, -16.53, 22.83], [-7.13, -13.03, 21.39], [-5.36, -14.85, 21.43], [-3.86, -17.25, 21.04], [-10.63, -19.98, 21.0], [-8.43, -18.05, 20.97], [-6.02, -19.48, 20.64], [-8.0, -15.21, 20.7], [-6.26, -17.02, 20.71], [-2.97, -14.97, 21.17], [-7.74, -20.96, 30.9], [-2.56, -0.68, 30.91], [-0.81, -2.79, 30.41], [-10.06, -20.47, 30.47], [-5.37, -3.85, 30.46], [-3.08, -5.51, 29.92], [-5.17, -0.97, 29.92], [-3.29, -2.78, 29.98], [-0.38, -0.31, 29.98], [-7.08, -4.11, 28.74], [-7.97, -20.72, 28.52], [-2.53, -0.83, 28.15], [-2.07, -3.66, 28.08], [-7.15, -1.69, 28.07], [-4.84, -3.33, 27.73], [-10.71, -20.97, 27.75], [-5.06, -0.66, 27.46], [-5.87, -20.3, 27.46], [-1.38, -2.15, 26.31], [-7.17, -4.05, 26.27], [-7.84, -20.92, 25.81], [-3.72, -1.69, 25.76], [-5.14, -21.83, 25.76], [-6.51, -1.41, 25.33], [-2.49, -4.27, 25.35], [-10.35, -20.82, 25.22], [-5.04, -3.65, 25.2], [-3.09, -0.12, 24.0], [-1.53, -2.01, 23.84], [-7.03, -4.12, 23.5], [-9.07, -21.72, 23.39], [-4.35, -5.11, 23.42], [-4.49, -21.39, 23.16], [-4.3, -2.26, 23.13], [-2.11, -4.16, 22.81], [-6.73, -1.69, 22.77], [-8.29, -20.39, 21.37], [-2.98, -0.17, 21.53], [-1.28, -2.48, 21.03], [-8.03, -5.27, 21.04], [-5.93, -3.31, 21.02], [-3.47, -4.75, 20.8], [-5.7, -0.46, 20.75], [-3.78, -2.31, 20.72], [-0.72, -0.02, 20.86]], "relaxed_positions_A": [[-7.36, -18.41, 7.8], [-5.52, -16.57, 7.49], [-5.52, -16.57, 10.18], [-7.36, -18.41, 10.26], [-7.36, -18.4, 12.8], [-5.52, -16.56, 12.8], [-5.52, -16.56, 15.36], [-7.37, -18.39, 15.45], [-7.36, -18.36, 18.15], [-5.46, -16.54, 17.89], [-7.36, -14.73, 7.8], [-5.52, -12.89, 7.49], [-5.52, -12.89, 10.18], [-7.36, -14.73, 10.26], [-7.36, -14.72, 12.8], [-5.52, -12.88, 12.8], [-5.52, -12.87, 15.41], [-7.37, -14.72, 15.45], [-7.36, -14.74, 18.18], [-5.52, -12.89, 18.04], [-7.36, -11.05, 7.8], [-5.52, -9.21, 7.49], [-5.52, -9.21, 10.18], [-7.36, -11.05, 10.26], [-7.36, -11.04, 12.8], [-5.52, -9.2, 12.8], [-5.52, -9.2, 15.37], [-7.37, -11.04, 15.48], [-7.36, -10.99, 18.52], [-5.52, -9.15, 17.9], [-7.36, -7.37, 7.8], [-5.52, -5.53, 7.49], [-5.52, -5.52, 10.18], [-7.36, -7.37, 10.26], [-7.36, -7.36, 12.8], [-5.52, -5.52, 12.8], [-5.54, -5.52, 15.39], [-7.38, -7.36, 15.44], [-7.48, -7.32, 18.29], [-5.56, -5.51, 17.95], [-7.36, -3.69, 7.8], [-5.52, -1.85, 7.49], [-5.52, -1.84, 10.18], [-7.36, -3.69, 10.26], [-7.36, -3.68, 12.8], [-5.52, -1.84, 12.8], [-5.55, -1.81, 15.37], [-7.37, -3.68, 15.42], [-7.38, -3.72, 18.83], [-5.57, -1.85, 17.88], [-3.68, -18.41, 7.8], [-9.2, -16.57, 7.49], [-9.2, -16.57, 10.18], [-3.68, -18.41, 10.26], [-3.68, -18.4, 12.8], [-9.2, -16.56, 12.8], [-9.21, -16.56, 15.37], [-3.69, -18.41, 15.45], [-3.62, -18.45, 18.65], [-9.26, -16.57, 17.9], [-3.68, -14.73, 7.8], [-9.2, -12.89, 7.49], [-9.2, -12.89, 10.18], [-3.68, -14.73, 10.26], [-3.68, -14.72, 12.8], [-9.2, -12.88, 12.8], [-9.21, -12.87, 15.38], [-3.69, -14.71, 15.46], [-3.65, -14.71, 18.58], [-9.19, -12.85, 17.99], [-3.68, -11.05, 7.8], [-1.84, -9.21, 7.49], [-1.84, -9.21, 10.18], [-3.68, -11.05, 10.26], [-3.68, -11.04, 12.8], [-1.84, -9.2, 12.8], [-1.87, -9.2, 15.38], [-3.69, -11.04, 15.46], [-3.67, -11.0, 18.23], [-1.86, -9.19, 17.93], [-3.68, -7.37, 7.8], [-1.84, -5.53, 7.49], [-1.84, -5.52, 10.18], [-3.68, -7.37, 10.26], [-3.68, -7.36, 12.8], [-1.84, -5.52, 12.8], [-1.86, -5.51, 15.37], [-3.69, -7.35, 15.45], [-3.65, -7.33, 18.67], [-1.88, -5.47, 17.9], [-3.68, -3.69, 7.8], [-1.84, -1.85, 7.49], [-1.84, -1.84, 10.18], [-3.68, -3.69, 10.26], [-3.68, -3.68, 12.8], [-1.84, -1.84, 12.8], [-1.84, -1.83, 15.38], [-3.7, -3.67, 15.43], [-3.71, -3.62, 18.25], [-1.79, -1.86, 17.9], [-3.68, -0.01, 7.8], [-5.52, -20.25, 7.49], [-5.52, -20.25, 10.18], [-3.68, -0.0, 10.26], [-3.68, 0.0, 12.8], [-5.52, -20.24, 12.8], [-5.54, -20.24, 15.43], [-3.68, 0.01, 15.46], [-3.64, -0.14, 18.68], [-5.54, -20.24, 18.03], [-7.36, -0.01, 7.8], [-9.2, -20.25, 7.49], [-9.2, -20.25, 10.18], [-0.0, -0.0, 10.26], [0.0, 0.0, 12.8], [-9.2, -20.24, 12.8], [-9.2, -20.24, 15.4], [-3.69, -22.05, 15.42], [-11.0, -22.04, 18.13], [-9.14, -20.24, 17.95], [-5.25, -6.27, 30.93], [-3.75, -8.08, 30.94], [-2.0, -10.18, 30.44], [-7.58, -5.78, 30.5], [-6.57, -11.25, 30.5], [-4.27, -12.9, 29.95], [-6.37, -8.36, 29.95], [-4.49, -10.17, 30.01], [-1.58, -7.7, 30.01], [-8.28, -11.5, 28.77], [-5.49, -6.03, 28.55], [-3.72, -8.22, 28.18], [-3.27, -11.05, 28.11], [-8.35, -9.08, 28.11], [-6.04, -10.72, 27.76], [-8.23, -6.28, 27.78], [-6.26, -8.06, 27.49], [-3.38, -5.61, 27.49], [-2.58, -9.54, 26.34], [-8.36, -11.45, 26.3], [-5.36, -6.24, 25.84], [-4.92, -9.08, 25.79], [-2.65, -7.14, 25.79], [-7.73, -8.82, 25.31], [-3.72, -11.68, 25.31], [-7.9, -6.09, 25.22], [-6.27, -11.02, 25.2], [-4.31, -7.53, 24.01], [-2.78, -9.44, 23.84], [-8.43, -11.66, 23.42], [-6.61, -6.97, 23.42], [-5.66, -12.45, 23.36], [-2.02, -6.75, 23.16], [-5.59, -9.59, 23.18], [-3.46, -11.51, 22.68], [-8.03, -9.02, 22.78], [-5.69, -5.63, 21.41], [-4.14, -7.53, 21.47], [-2.67, -9.9, 20.96], [-9.47, -12.72, 20.86], [-7.24, -10.62, 21.1], [-4.84, -12.04, 20.67], [-6.79, -7.85, 20.79], [-5.06, -9.66, 20.76], [-1.81, -7.43, 20.8], [-6.48, -13.64, 30.93], [-4.98, -15.44, 30.94], [-3.23, -17.54, 30.44], [-8.8, -13.14, 30.5], [-7.8, -18.61, 30.5], [-5.5, -20.26, 29.95], [-7.6, -15.72, 29.95], [-5.71, -17.54, 30.01], [-2.81, -15.06, 30.01], [-9.5, -18.86, 28.77], [-6.72, -13.39, 28.55], [-4.95, -15.58, 28.18], [-4.5, -18.41, 28.11], [-9.57, -16.44, 28.11], [-7.26, -18.08, 27.76], [-9.46, -13.64, 27.78], [-7.48, -15.42, 27.49], [-4.61, -12.97, 27.49], [-3.81, -16.91, 26.34], [-9.59, -18.81, 26.3], [-6.58, -13.6, 25.84], [-6.14, -16.44, 25.79], [-3.88, -14.5, 25.79], [-8.94, -16.15, 25.38], [-4.95, -19.02, 25.33], [-9.1, -13.47, 25.24], [-7.49, -18.39, 25.2], [-5.51, -14.86, 23.99], [-3.93, -16.74, 23.88], [-9.52, -18.95, 23.45], [-7.84, -14.45, 23.42], [-6.83, -19.86, 23.37], [-3.26, -13.91, 23.22], [-6.68, -17.01, 23.14], [-4.63, -18.91, 22.81], [-9.1, -16.53, 22.88], [-7.11, -12.99, 21.44], [-5.37, -14.85, 21.51], [-3.95, -17.27, 21.05], [-10.66, -20.02, 21.02], [-8.48, -17.99, 21.0], [-6.05, -19.39, 20.68], [-7.98, -15.15, 20.7], [-6.33, -16.99, 20.7], [-2.96, -15.05, 21.15], [-7.71, -21.0, 30.93], [-2.53, -0.71, 30.94], [-0.78, -2.82, 30.44], [-10.03, -20.5, 30.5], [-5.35, -3.88, 30.5], [-3.05, -5.54, 29.95], [-5.14, -1.0, 29.95], [-3.26, -2.81, 30.01], [-0.35, -0.34, 30.01], [-7.05, -4.14, 28.77], [-7.94, -20.75, 28.55], [-2.5, -0.86, 28.18], [-2.04, -3.69, 28.11], [-7.12, -1.72, 28.11], [-4.81, -3.36, 27.76], [-10.68, -21.0, 27.78], [-5.03, -0.7, 27.49], [-5.84, -20.33, 27.49], [-1.35, -2.18, 26.34], [-7.14, -4.09, 26.3], [-7.81, -20.96, 25.84], [-3.69, -1.72, 25.79], [-5.11, -21.86, 25.79], [-6.48, -1.43, 25.34], [-2.48, -4.3, 25.38], [-10.34, -20.84, 25.23], [-5.04, -3.65, 25.2], [-3.07, -0.17, 24.01], [-1.5, -2.05, 23.91], [-6.96, -4.12, 23.49], [-9.05, -21.75, 23.41], [-4.33, -5.14, 23.44], [-4.48, -21.43, 23.18], [-4.27, -2.27, 23.14], [-2.08, -4.21, 22.87], [-6.73, -1.68, 22.77], [-8.29, -20.33, 21.41], [-2.99, -0.15, 21.51], [-1.28, -2.53, 21.14], [-8.03, -5.32, 21.12], [-5.9, -3.27, 21.04], [-3.45, -4.69, 20.83], [-5.69, -0.42, 20.76], [-3.75, -2.27, 20.68], [-0.71, -0.08, 20.84]], "largest_force_eV_per_A": 0.026}, "run_times": ["structure search with the learned potential PET-MAD and D3 (255 atoms): 359 s on 16 vCPUs (Intel Xeon).", "r²SCAN+rVV10 relaxation of a slab in our DFT code, 3 runs (120 to 255 atoms): 136 to 928 s each on 16 vCPUs (Intel Xeon).", "r²SCAN+rVV10 single point of a slab in our DFT code (255 atoms): 322 s on 60 vCPUs (Intel Xeon).", "r²SCAN+rVV10 single point of a slab in our DFT code, 2 runs (120 to 135 atoms): 159 to 209 s each on 16 vCPUs (Intel Xeon)."]}